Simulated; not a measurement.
{"formula": "NdCoSi3", "space_group": "I4mm", "property": "plasma frequency and Fermi velocity", "method": {"name": "r²SCAN", "program": "Our DFT code and BoltzTraP2 26.3.1", "known_error": "In our tests on 28 metals, its plasma frequencies missed the measured ones by 13% in the median and were mostly too high, most of all in the magnets Fe and FeSn, at 1.7 and 2.6 times the measured."}, "notes": ["BoltzTraP2 interpolated the bands from 264 irreducible k-points. The sums over the Fermi surface are at 300 K, without spin–orbit coupling. The plasma frequency is Drude's, unscreened. All electrons are taken to have one mean free path λ, which isn't calculated. Correlations that make electrons heavier are left out.", "The remaining notes are on the crystal's structure and ground state.", "Nd is calculated as trivalent, with its 4f electrons held in the core, so their moment and levels are left out. Its PAW file is pslibrary's, regenerated with an added f projector that was set by agreement with VASP."], "structure": {"cell": {"a": 4.117, "c": 9.574}, "sites": [["Nd", "2a", 0, 0, 0], ["Co", "2a", 0, 0, 0.3427], ["Si", "2a", 0, 0, 0.5776], ["Si", "4b", 0, 0.5, 0.2436]], "relaxed_in": "r²SCAN", "starting_structure": "a calculated one from the Materials Project"}, "values": {"plasma_frequency_eV": 3.92, "rms_fermi_velocity_1e5_m_per_s": 5.31, "resistivity_times_mean_free_path_1e-16_ohm_m2": 18.4, "lowest_plasma_frequency_eV": 3.31, "highest_plasma_frequency_eV": 4.2, "resistivity_times_mean_free_path_along_best_axis_1e-16_ohm_m2": 17.2, "resistivity_times_mean_free_path_along_worst_axis_1e-16_ohm_m2": 21.3}, "ground_state": {"method": "r²SCAN", "program": "our DFT code", "energy_above_hull_meV_per_atom": 0, "magnetic_order_without_4f_moments": "none"}, "notes_on_the_results": {"notes": ["The plasma frequency is 4.20 eV in the ab plane and 3.31 along c, with a root mean square of 3.92.", "The resistivity times λ is 17.2 × 10⁻¹⁶ Ω m² in the ab plane and 21.3 along c, with a harmonic mean of 18.4."]}, "run_times": {"this_property": ["Our DFT code, r²SCAN single point with band energies, 3 runs (5 atoms, 512 k-points): from 6 s (bands at 89 k-points) to 15 s (bands at 320 k-points) on 4 vCPUs (AMD EPYC), summing to 29 s.", "BoltzTraP2, band interpolation and Boltzmann transport, 2 runs (5 atoms, 3 bands): 8 s (89 irreducible k-points) and 8 s (264 irreducible k-points) on 4 vCPUs (Intel Xeon).", "Together these used 3.0 vCPU-minutes."]}}